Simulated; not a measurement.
{"formula": "LaCuPF", "space_group": "P4/nmm", "property": "optical response and colour of a metal", "method": {"name": "r²SCAN", "program": "dft", "known_error": "In our tests on 21 metals, its reflectance near 633 nm missed the measured one by 4 percentage points in the median, but by 19 to 28 in copper, TiN and AuAl₂, and in an earlier test by 38 in VN."}, "notes": ["The spectrum is that of independent particles, without local fields or spin–orbit coupling. The free electrons' damping isn't calculated, but taken as 0.1 eV. The transitions between bands are smeared by 0.1 eV, and their lifetimes, which would smooth peaks and dips, are left out.", "A reflectance is a flat surface's at normal incidence, and the colour is that of its mirror reflection in daylight. They and ε are means over polarisations. The film is free-standing and has that mean ε, and the sunlight is AM1.5G. The sphere is far smaller than the wavelength, and a value for a range is a mean over photon energy.", "r²SCAN puts the filled d bands of Cu too high, so any transitions from them begin too low, in a true metal by some tenths of an eV. r²SCAN misplaces the f levels of La, so the transitions from or to them are unreliable.", "The remaining notes are on the crystal's structure and ground state.", "r²SCAN puts Cu's and Ag's filled d levels too high, so such a compound's gap is typically 0.6 to 1.1 eV too narrow, and can close."], "caution": "Some of these results are doubtful; see the notes after them.", "structure": {"origin_choice": 2, "cell": {"a": 3.923, "c": 8.569}, "sites": [["La", "2c", 0.25, 0.25, 0.3076], ["Cu", "2a", 0.75, 0.25, 0], ["P", "2c", 0.25, 0.25, 0.8374], ["F", "2b", 0.75, 0.25, 0.5]], "relaxed_in": "r²SCAN", "starting_structure": "a calculated one from the Alexandria database"}, "values": {"unscreened_plasma_energy_of_free_electrons_eV": null, "polarisation_of_plasmon_and_onset": "none, as they are those of the mean ε", "lowest_plasmon_eV": null, "interband_onset_eV": null, "reflectance_percent": {"450 nm": 45, "550 nm": 39, "633 nm": 39, "650 nm": 40}, "permittivity_at_633_nm": {"ε1": 14, "ε2": 9.5}, "interband_ε2": {"0.5 eV": 8.5, "0.75 eV": 4.8, "1 eV": 3.3, "1.25 eV": 2.5, "1.5 eV": 2.1, "2 eV": 9.3, "3 eV": 15, "5 eV": 5.7}, "colour_CIELAB": {"L*": 69, "a*": 0, "b*": -6, "C*": 6}, "sunlight_absorbed_by_an_opaque_piece_percent": 64, "daylight_through_a_10_nm_film_percent": 35, "width_of_hyperbolic_range_eV": 0.0, "absorption_of_a_small_sphere_in_water_um2_per_um3": {"400 to 700 nm": 9.3, "700 to 1350 nm": 1.5}, "mean_interband_ε2_from_800_to_2500_nm": 3.8}, "ground_state": {"method": "r²SCAN", "program": "dft", "energy_above_hull_meV_per_atom": 0, "magnetic_order": "none"}, "notes_on_the_results": {"notes": ["In this method it is a semimetal, whose few free carriers depend on how the Fermi level is smeared. Their plasma energy comes out about 0.6 eV (0.7 across c and 0.3 along c), which is too rough to count as a value, and the plasmon gets none either.", "Up to 8 eV, the mean ε₂ of the transitions between bands has local peaks of 17 at 2.8 eV and 7.5 at 6.0 eV. It is already over 1 at 0.3 eV, the lowest energy that is looked at, so no onset is given.", "Between 0.5 and 5 eV, a small sphere of it in water absorbs with its most prominent peak at 3.32 eV, where its cross-section for each volume is 35 μm² per μm³ and ε is 0.22 + 7.6i for the polarisation that absorbs most. By 5 eV that cross-section has risen further, to 48. The sphere's plasmon needs ε₁ near −3.5 and a small ε₂.", "From 6.81 eV to 7.67 eV, ε₁ is negative for one polarisation and positive for another, and that is the widest of several such stretches. But to count as hyperbolic it has to be larger in size than ε₂ in both, and no such range is 0.05 eV wide. Within that stretch it comes nearest at 6.91 eV, where ε is 1.4 + 5.4i across c and −2.4 + 8.9i along c."]}, "run_times": {"this_property": ["r²SCAN single point with independent-particle optics (8 atoms, 432 k-points, 64 empty bands): 14 min on 4 vCPUs (AMD EPYC)."]}}